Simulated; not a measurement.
{"series": "The residual resistivity of Ir (fcc) with Ge on sites of Ir", "what_changes": "their number", "about": "These values are gathered from the members' own records, and the series may have further members that aren't given here. A pair of members is compared in the methods that have both. The methods disagree on it if two put it in opposite orders, each by more than any stated margin, and it's otherwise too close to tell if one is within that margin. Signs are counted likewise. A percentage is null where the mean size is within the margin. Agreement between methods doesn't show that they're right.", "quantities": [{"quantity": "the residual resistivity, in µΩ·cm", "methods_and_checks": ["The Kubo–Greenwood formula on plane-wave DFT in VASP, with our own extrapolation from an added scattering rate η to none, in three random supercells of about 200 sites, with their atoms at rest after relaxations by a learned potential and then PBEsol. The cells' scatter leaves a value unsure by several per cent or more, in all the methods alike, so close members' order is unsure. We didn't calculate whether a crystal would hold so much disorder. We compared about 680 of our results with about 3 defects for each 100 sites, in PBEsol, with the dilute limit by another method and program, which they needn't match exactly. In hosts with ample carriers, about 530 defects with no spin gave a median of 0.99 times that limit, with four fifths between 0.78 and 1.22 times, and all between 0.3 and 2.5. Another 70 weak scatterers, whose limit is under 5 µΩ·cm, gave 0.8 to 2.3 times, and 34 that were run with spin 0.2 to 1.9. In semimetals and other hosts with few carriers, 46 gave 0.1 to 3.3 times. That leaves out the cases that we call unresolved and ten whose guests lay in another place, and no larger amount was compared. The functionals share these errors, so their spread is no bound on them. This method narrowly passed its lab check on crystals. r²SCAN (or PBEsol, for three with moments) was off by a factor of 1.32 on average, where our limit for passing is 1.35, against the measured residual resistivities of 21 crystals with 2 to 26% of vacancies or solutes. It gave 0.6 to 1.3 times the measured value, but 3.5 times for one nitride whose perfect crystal is unstable. It put in the right order all ten pairs that differ only in amount, and whose measured values differ by over 20%. None had interstitials or exchanged atoms, and none was of NiAl, TiN, Ru, Mo, Rh or Ir."], "members": [{"member": "2.9 for each 100 of all its sites", "r²SCAN": 12.1, "PBEsol": 12.4, "LDA": 12.2}, {"member": "5.8 for each 100 of all its sites", "r²SCAN": 25.6, "PBEsol": 25.4, "LDA": 25.2}, {"member": "12.0 for each 100 of all its sites", "r²SCAN": 57.7, "PBEsol": 55.8, "LDA": 55.1}], "agreement": {"margin": 2.0, "all methods": {"on_each_member's_sign": {"agree": 3, "disagree": 0}, "on_each_pair's_order": {"agree": 3, "disagree": 0}}, "PBEsol against r²SCAN": {"on_each_member's_sign": {"agree": 3, "disagree": 0}, "on_each_pair's_order": {"agree": 3, "disagree": 0}, "mean_difference": -0.6, "mean_absolute_difference_as_percent_of_the_mean_size": 2.5, "mean_absolute_difference_in_changes_between_members_as_percent_of_their_mean_size": 4.8}, "LDA against r²SCAN": {"on_each_member's_sign": {"agree": 3, "disagree": 0}, "on_each_pair's_order": {"agree": 3, "disagree": 0}, "mean_difference": -0.967, "mean_absolute_difference_as_percent_of_the_mean_size": 3.2, "mean_absolute_difference_in_changes_between_members_as_percent_of_their_mean_size": 5.9}}}]}